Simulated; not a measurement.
{"material": "amorphous Ga₅₁Ge₂₉W₂₀ oxide", "nominal_atomic_percent": {"Ga": 17.32, "Ge": 9.85, "O": 66.04, "W": 6.79}, "how_its_cells_were_made": "The learned potential PET-MAD-S 1.6 cooled 6 melts of about 102 atoms (starting temperature 3200 to 3600 K) at 71 to 79 K/ps, with its pressure corrected to DFT's, to 45% of their starting temperature, and then to 300 K in a few ps. VASP, in r²SCAN+rVV10 without spin, then relaxed each glass's atoms and volume at 0 K. Springs kept the hot anions from pairing. So fast a quench leaves more disorder than a real glass has, and the composition may really crystallise or unmix.", "cell": "Number 3 of 6. One cell's values scatter about the glass's.", "atoms_in_the_cell": {"Ga": 18, "Ge": 10, "O": 68, "W": 7}, "structure": {"method": "A learned potential's quench, last relaxed in r²SCAN+rVV10 by our DFT code.", "cubic_cell_side_angstrom": 11.085, "positions_angstrom": {"Ga": [[9.84, 9.05, 4.69], [10.82, 6.98, 6.47], [10.17, 1.14, 6.2], [3.8, 3.35, 4.0], [6.26, 1.65, 1.88], [10.85, 9.88, 10.65], [2.66, 8.1, 6.97], [0.56, 10.73, 2.63], [2.02, 2.85, 6.56], [4.43, 5.15, 9.52], [9.52, 3.15, 10.31], [9.82, 4.18, 6.35], [1.79, 0.75, 10.84], [9.11, 9.62, 7.79], [8.9, 8.64, 1.84], [9.43, 7.21, 9.9], [0.36, 6.81, 0.71], [8.27, 0.19, 3.61]], "Ge": [[4.28, 1.14, 7.52], [9.87, 6.16, 3.58], [5.08, 0.39, 4.5], [7.9, 4.43, 1.72], [6.7, 6.72, 10.99], [1.25, 10.97, 7.77], [0.59, 2.67, 3.91], [3.75, 2.9, 0.67], [1.81, 4.92, 2.29], [8.81, 0.61, 0.74]], "O": [[0.44, 7.98, 4.84], [7.84, 6.47, 9.69], [4.44, 8.32, 7.44], [6.69, 5.56, 1.18], [9.16, 4.28, 0.54], [1.38, 6.8, 7.37], [9.55, 8.36, 6.41], [6.55, 2.67, 6.59], [7.83, 2.99, 9.37], [7.36, 8.71, 7.95], [8.93, 7.65, 3.63], [0.47, 0.13, 0.9], [6.87, 3.23, 2.37], [8.81, 4.9, 3.14], [4.73, 8.81, 0.94], [2.05, 3.34, 4.76], [1.82, 9.46, 3.13], [3.92, 1.58, 4.13], [0.49, 3.77, 2.59], [1.58, 5.43, 0.67], [6.24, 6.51, 6.17], [0.85, 0.99, 3.79], [2.93, 10.45, 0.19], [4.73, 3.81, 10.69], [0.82, 10.95, 9.52], [4.86, 10.09, 3.4], [6.43, 9.2, 5.38], [4.52, 1.55, 1.4], [10.36, 2.76, 5.08], [9.65, 7.3, 0.71], [9.69, 1.38, 10.55], [1.69, 9.57, 6.88], [2.38, 5.82, 3.71], [9.19, 10.92, 5.14], [10.17, 9.7, 2.98], [7.98, 4.68, 6.11], [0.0, 3.8, 9.56], [0.27, 6.63, 2.65], [3.09, 7.89, 5.08], [6.59, 1.0, 3.77], [4.95, 0.11, 6.23], [2.72, 7.53, 1.9], [0.81, 4.1, 7.09], [3.31, 3.85, 2.23], [5.68, 1.37, 8.58], [9.17, 1.17, 2.37], [0.92, 8.6, 0.41], [5.16, 6.67, 10.18], [1.0, 1.34, 6.71], [9.22, 9.99, 0.48], [7.53, 9.71, 2.79], [5.44, 4.76, 7.93], [9.13, 2.43, 7.18], [2.95, 7.98, 9.9], [5.11, 4.3, 4.9], [0.08, 6.46, 9.84], [7.08, 0.67, 0.61], [3.75, 2.72, 7.0], [10.15, 5.63, 7.69], [7.12, 8.15, 0.96], [10.48, 10.81, 7.38], [8.04, 0.19, 8.08], [2.95, 0.43, 8.38], [9.93, 8.86, 9.27], [5.61, 7.42, 3.24], [10.43, 5.62, 5.16], [2.26, 2.45, 11.01], [2.59, 5.08, 9.03]], "W": [[2.9, 8.68, 0.37], [0.82, 5.15, 8.68], [6.21, 4.54, 6.32], [5.84, 8.87, 2.39], [1.94, 7.73, 3.73], [7.43, 1.86, 8.06], [6.12, 8.22, 6.76]]}}, "density": {"method": "The volume that VASP's r²SCAN+rVV10 gave after the learned potential's quench.", "known_error": "It was 4% from the measured density (root mean square) in 45 oxide glasses and dense films.", "g_per_cm3": 5.31}, "thermal_conductivity": {"method": "Calculated by the harmonic theory of Allen and Feldman, in r²SCAN+rVV10 without spin, by our plane-wave PAW DFT code. That relaxed the cell's atoms again at its volume, to 0.003 eV/Å, and found its force constants by perturbation theory, at 500 eV and Γ. They were interpolated to 4×4×4 wavevectors, with the long-ranged forces of the Born charges. A mode's diffusivity sums its couplings to the others by the heat flux, and we gave that sum's delta function a Gaussian's standard deviation of 1.1 meV, which is four spacings of the lower half of the modes. The modes have Bose–Einstein statistics, and the structure is frozen at every temperature. Anharmonicity, the long free paths of sound waves, any electrons' heat and a film's interfaces are left out.", "known_error": "It usually reads low, and it failed its check on films. For about 55 bulk oxide glasses at room temperature, it gave a median 0.8 of the measured value, and 0.65 to 1.1 for eight in ten. About a quarter of those were measured as diffusivities, which we multiplied by our own heat capacities. For 19 oxide and nitride films the median was 0.8 too, but that range was 0.5 to 1.6, and it predicted the changes between one laboratory's films no better than assuming none. In–Zn and In–Ga–Zn oxides read 0.45 to 0.75, and no oxide of Hf or Zr could be checked. Other temperatures are nearly unchecked, and the cold values can be much lower still, as Si₃N₄'s was at 100 K.", "at_300_k_w_per_m_k": 0.654, "along_x_y_and_z_at_300_k_w_per_m_k": [0.66, 0.697, 0.606], "by_temperature_w_per_m_k": {"100 K": 0.376, "150 K": 0.491, "200 K": 0.565, "250 K": 0.616, "300 K": 0.654, "400 K": 0.704, "500 K": 0.733, "600 K": 0.751}}, "dielectric_response": {"method": "Perturbation theory in r²SCAN+rVV10 by our DFT code, on a shifted 2×2×2 mesh, with the ions' part from the harmonic modes at Γ. One soft mode can dominate that part in a cell.", "known_error": "These weren't themselves checked against measurements. In 356 oxide cells both constants were a median 2% above those of a method in VASP, whose static constant erred by about 25% against measured oxides. That one was 1.6 to 1.8 times too high for five of nine films with much La or Zr, and only 0.4 to 0.6 of the four highest measured constants, those of Nb₂O₅, SrTa₂O₆, LaLuO₃ and a bismuth borate.", "electronic_dielectric_constant": 3.48, "static_dielectric_constant": 10.8, "mean_born_charges_e": {"Ga": 3.17, "Ge": 3.47, "O": -1.91, "W": 5.45}}, "run_times": ["r²SCAN+rVV10 relaxation, perturbation theory with a field and Allen–Feldman sums in our DFT code (103 atoms): 619 s on 16 vCPUs (AMD EPYC)."]}